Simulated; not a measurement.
{"formula": "Rb2TlLaCl6", "space_group": "P2_1/c", "property": "relaxed structure and formation energy", "method": {"name": "r²SCAN+rVV10", "program": "our DFT code"}, "notes": ["A learned potential took the relaxation's first steps, and DFT finished it. No distortion of lower symmetry was looked for, except any that an order of spins or orbitals brings, so the crystal may be unstable against one.", "The values with spin–orbit coupling rest on a further run, with no atom moved. All the others leave it out. In our tests on six compounds, our DFT code and VASP differed by 0.01 eV per atom on average in the coupling's effect on the formation energy.", "The hull is built from a list of measured and predicted phases of these elements, in the same method. Most of those were relaxed by a learned potential and then loosely by DFT, which in a few left the potential's cell as it was.", "Without spin–orbit coupling, which lowers free atoms of Tl, Pb, Bi and Po, the cohesive energy is too high.", "A label such as Cl1 counts that element's sites, in the structure's order.", "Our list of phases has no other structure of this formula, so none was compared.", "Without spin–orbit coupling, the gap in r²SCAN+rVV10 of a halide of Tl or Pb is typically about 10% too narrow.", "With spin–orbit coupling a gap in r²SCAN+rVV10 is usually too narrow, so it needn't be nearer the real one than the gap without."], "structure": {"cell": {"a": 7.564, "b": 8.3, "c": 12.752, "beta": 122.09}, "sites": [["Rb", "4e", 0.2058, 0.0845, 0.7435], ["Tl", "2a", 0, 0, 0], ["La", "2d", 0.5, 0, 0.5], ["Cl", "4e", 0.1461, 0.1733, 0.4473], ["Cl", "4e", 0.2614, 0.7179, 0.4259], ["Cl", "4e", 0.3999, 0.0592, 0.2601]], "relaxed_in": "r²SCAN+rVV10", "before_relaxation": {"source": "a calculated one from the Alexandria database", "space_group": "P2_1/c", "cell": {"a": 7.854, "b": 8.312, "c": 13.589, "beta": 124.07}, "sites": [["Rb", "4e", 0.2191, 0.0707, 0.7458], ["Tl", "2a", 0, 0, 0], ["La", "2d", 0.5, 0, 0.5], ["Cl", "4e", 0.1574, 0.182, 0.4433], ["Cl", "4e", 0.2549, 0.7224, 0.4287], ["Cl", "4e", 0.3923, 0.0525, 0.2685]]}}, "values": {"formation_energy_eV_per_atom": -2.284, "energy_above_hull_meV_per_atom": 61, "cohesive_energy_eV_per_atom": 3.9, "band_gap_eV": 4.48, "gap_is_direct": false, "least_direct_gap_eV": 4.5, "density_g_per_cm3": 3.56, "volume_Å3_per_atom": 33.91, "magnetic_order": "none", "formation_energy_with_spin_orbit_eV_per_atom": -2.266, "band_gap_with_spin_orbit_eV": 4.3, "least_direct_gap_with_spin_orbit_eV": 4.32, "dimensions_of_bonding": 3, "is_polar": false, "nearest_neighbours_Å": {"La–Cl": 2.78, "Tl–Cl": 3.12, "Rb–Cl": 3.23}, "neighbours": {"Rb": "7 Cl at 3.23 to 3.63 Å [1 more Cl at 4.15 Å]", "Tl": "6 Cl (2 at 3.12, 2 at 3.13 and 2 at 3.17 Å) [TlCl₆ octahedron, angles 81 to 99°]", "La": "6 Cl (2 at 2.78, 2 at 2.79 and 2 at 2.80 Å) [LaCl₆ octahedron]", "Cl1": "1 La at 2.79 Å, 1 Tl at 3.13 Å and 3 Rb (1 at 3.27, 1 at 3.50 and 1 at 3.63 Å)", "Cl2": "1 La at 2.80 Å, 1 Tl at 3.17 Å and 2 Rb at 3.29 and 3.43 Å", "Cl3": "1 La at 2.78 Å, 1 Tl at 3.12 Å and 2 Rb at 3.23 and 3.26 Å"}, "lowest_mixture_of_other_formulas": [{"formula": "Rb2LaCl5", "space_group": "Pnma", "share_of_atoms": 0.8, "formation_energy_eV_per_atom": -2.628, "structure_is_from": "the Materials Project"}, {"formula": "TlCl", "space_group": "Pm-3m", "share_of_atoms": 0.2, "formation_energy_eV_per_atom": -1.214, "structure_is_from": "the Materials Project"}], "energy_above_that_mixture_meV_per_atom": 61}, "notes_on_the_results": {"notes": ["Through its 6 Cl, Tl shares corners with 6 La. Through its 6 Cl, La shares corners with 6 Tl. That count leaves out Rb.", "The formation energy is relative to bcc Rb, hcp Tl, double hcp La and Cl₂ molecules.", "No moments survive from a start with parallel spins.", "The band gap is indirect, from the zone-boundary point k = (0, 0.5, 0.5) to the zone-boundary point k = (0.5, 0.5, −0.5). The least direct gap lies at the zone-boundary point k = (0, 0.5, 0.5). Here k is in the reciprocal axes of the conventional cell."], "on_the_method": {"known_error": "On compounds with a large volume per atom in our tests, it missed measured formation enthalpies by 0.06 eV per atom and volumes by 1.7% on average. Its competing phases and elements may have used any of our builds. Put on one zero, their energies agreed within 0.13 meV per atom in nine of ten, but about one magnetic run in fifty ended in another state."}}, "run_times": {"relaxation_and_ground_state": ["The learned potential PET-MAD, first guess at the structure, which DFT may not use (20 atoms): 10 s on 4 vCPUs (AMD EPYC).", "Our DFT code, r²SCAN+rVV10 single point (20 atoms, 18 k-points, spin-polarised): 15 s on 16 vCPUs (Intel Xeon).", "Our DFT code, r²SCAN+rVV10 single point (20 atoms, 12 k-points): 18 s on 4 vCPUs (Intel Xeon).", "Our DFT code, r²SCAN+rVV10 relaxation, 2 runs (20 atoms): 12 s (18 k-points, 6 steps) and 16 s (60 k-points, 2 steps) on 16 vCPUs.", "Our DFT code, r²SCAN+rVV10 single point with band energies, 2 runs (20 atoms, 18 k-points): 14 s (bands at 59 k-points) and 20 s (bands at 69 k-points) on 16 vCPUs.", "Our DFT code, r²SCAN+rVV10+SOC single point with band energies, 2 runs (20 atoms, 12 k-points): 23 s (bands at 12 k-points) and 30 s (with a search for the band edges over many further k-points) on 16 vCPUs (Intel Xeon).", "Together these used 37 vCPU-minutes."]}}